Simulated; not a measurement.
{"formula": "CsSb4O6Br", "space_group": "P6/mmm", "property": "spin–orbit splittings at the band edges", "method": {"name": "r²SCAN with spin–orbit coupling", "program": "dft", "known_error": "In our tests on 11 semiconductors with no atom heavier than tellurium, r²SCAN's split-off energies were typically 5% under the measured ones (in Carrier and Wei, arXiv:cond-mat/0403409), while its gaps are usually too narrow, and its spin splittings have had only one test against measurement (Sakano et al., arXiv:1205.3005)."}, "notes": ["The bands, and so the gap, were made self-consistent with spin–orbit coupling, with no atom moved.", "The crystal has an inversion, which with time reversal keeps every level twofold, so no band's spins are split.", "The remaining notes are on the crystal's structure and ground state.", "The gap in r²SCAN+rVV10 is typically 20 to 30% too narrow, by our tests."], "values": {"r²SCAN_gap_without_the_coupling_eV": 3.22, "r²SCAN_gap_with_the_coupling_eV": 3.19, "valence_top_at": "L", "conduction_bottom_at": "K", "valence_spin_splitting_meV": 0, "valence_spin_splitting_coefficient_α_eV_Å": 0, "conduction_spin_splitting_meV": 0, "conduction_spin_splitting_coefficient_α_eV_Å": 0}, "structure": {"cell": {"a": 5.746, "c": 9.559}, "sites": [["Cs", "1a", 0, 0, 0], ["Sb", "4h", "1/3", "2/3", 0.2943], ["O", "6i", 0.5, 0, 0.1832], ["Br", "1b", 0, 0, 0.5]], "relaxed_in": "r²SCAN+rVV10", "starting_structure": "a calculated one, made by putting other elements into a structure from the Materials Project or the Crystallography Open Database and relaxing it with the learned potential PET-OMat"}, "ground_state": {"method": "r²SCAN+rVV10", "program": "dft", "energy_above_hull_meV_per_atom": 55, "magnetic_order": "none"}, "notes_on_the_results": {"notes": ["Without the coupling, neither edge is a threefold level that lies clear of the other bands, so no split-off energy is given."]}, "run_times": {"this_property": ["r²SCAN single point, 2 runs (12 atoms): 9 s (48 k-points) and 15 s (196 k-points) on 4 vCPUs (Intel Xeon).", "r²SCAN single point with band energies, 2 runs (12 atoms, 48 k-points): 15 s (bands at 26 k-points) and 24 s (bands at 49 k-points) on 4 vCPUs (Intel Xeon).", "r²SCAN+SOC single point with band energies (12 atoms, 48 k-points, with a search for the band edges over many further k-points): 12 s on 16 vCPUs (Intel Xeon).", "Together these used 7.4 vCPU-minutes."]}}